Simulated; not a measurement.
{"formula": "In2SeS2", "space_group": "P-3m1", "property": "infrared spectrum", "method": {"name": "r²SCAN+rVV10, from the harmonic vibrations at Γ and the Born charges, with the response to a field in r²SCAN", "program": "dft", "known_error": "In our tests of r²SCAN on 200 measured infrared and Raman lines of 41 crystals, half of the frequencies were within 1.6% and nine in ten within 7%, soft ones worst, but no intensity was compared with a measurement."}, "notes": ["By symmetry, the optical modes are 2A1g + 2Eg, seen in Raman spectra alone; and 2A2u + 2Eu, seen in infrared spectra alone.", "Only a few kinds of bond are examined in naming a mode's motion, so it may also stretch others.", "The lines are at their harmonic, transverse frequencies, and a negative one is imaginary. Stability away from Γ wasn't calculated. Intensities are areas, averaged over directions and for a mole of the formula as it's written. A relative one has the largest as 100, and is null where symmetry forbids the line. Brackets give the direction of the field that is absorbed. Only the main shares of the kinetic energy are given."], "caution": "Some of these results are doubtful; see the notes after them.", "structure": {"cell": {"a": 3.854, "c": 9.186}, "sites": [["In", "2d", "1/3", "2/3", 0.2049], ["Se", "1a", 0, 0, 0], ["S", "2d", "1/3", "2/3", 0.6649]], "relaxed_in": "r²SCAN+rVV10", "starting_structure": "a calculated one from the Alexandria database"}, "values": {"infrared_active_lines": 4, "strongest_line_cm-1": null, "as_calculated_for_the_unstable_structure": {"strongest_line_cm-1": 248, "its_intensity_km_per_mol": 1088, "total_intensity_km_per_mol": 1749, "highest_polar_longitudinal_frequency_cm-1": 302, "lines": [{"frequency_cm-1": -55, "symmetry": "Eu (⊥ c)", "relative_intensity": 42, "raman_active": false, "kinetic_energy": "Se 79%, In 17%"}, {"frequency_cm-1": 50, "symmetry": "Eg", "relative_intensity": null, "raman_active": true, "kinetic_energy": "In 79%, S 21%"}, {"frequency_cm-1": 114, "symmetry": "A1g", "relative_intensity": null, "raman_active": true, "kinetic_energy": "In 79%, S 21%"}, {"frequency_cm-1": 173, "symmetry": "A2u (∥ c)", "relative_intensity": 9, "raman_active": false, "kinetic_energy": "Se 77%, In 23%"}, {"frequency_cm-1": 248, "symmetry": "Eu (⊥ c)", "relative_intensity": 100, "raman_active": false, "kinetic_energy": "S 79%, In 21%", "motion": "stretches In–S"}, {"frequency_cm-1": 252, "symmetry": "Eg", "relative_intensity": null, "raman_active": true, "kinetic_energy": "S 79%, In 21%", "motion": "stretches In–S"}, {"frequency_cm-1": 266, "symmetry": "A2u (∥ c)", "relative_intensity": 10, "raman_active": false, "kinetic_energy": "S 82%, In 15%", "motion": "stretches In–S"}, {"frequency_cm-1": 290, "symmetry": "A1g", "relative_intensity": null, "raman_active": true, "kinetic_energy": "S 79%, In 21%", "motion": "stretches In–S"}]}}, "ground_state": {"method": "r²SCAN+rVV10", "program": "dft", "energy_above_hull_meV_per_atom": 35, "magnetic_order": "none"}, "notes_on_the_results": {"notes": ["No line or strength counts as a value, since the structure is unstable.", "The Born charges, as means over directions and each element's atoms, are 3.46 for In, −3.12 for Se and −1.90 for S. A line's dipole needn't follow from the mean Born charges, since their principal values run from 2.14 to 4.12 for In, from −3.70 to −1.95 for Se and from −2.27 to −1.16 for S.", "An imaginary frequency means that in r²SCAN+rVV10 the crystal would distort along that vibration. Moving the atoms along the vibration at 55i cm⁻¹ would lower the space group to Cm or C2, or further, depending on how its components are combined.", "The remaining notes are on the crystal's structure and ground state.", "The crystal's relaxation moved far from the starting structure.", "The crystal's relaxation began in space group C2/m with 10 atoms in the primitive cell, and ended within 0.03 Å of the higher symmetry of space group P-3m1.", "At its size, the gap in r²SCAN+rVV10 is typically 20 to 40% too narrow, by our tests, and can be under half the real one."]}, "run_times": {"this_property": ["r²SCAN+rVV10 finite-difference Γ-point phonons with their ground state (5 atoms, 243 k-points): 27 s on 16 vCPUs (Intel Xeon).", "r²SCAN DFPT permittivity and Born charges with their ground state (5 atoms, 243 k-points, 576-point k-mesh for the density and further k-points of its own for the field's response): 28 s on 16 vCPUs (AMD EPYC).", "Together these used 15 vCPU-minutes."]}}